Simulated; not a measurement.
{"formula": "Rb2TiSe3", "space_group": "P-1", "property": "Bader charges", "method": {"name": "r²SCAN+rVV10, with Bader's analysis of the density", "program": "our DFT code", "known_error": "In our tests on over 100 crystals, our DFT code's and VASP's mean charges of an element differed by 0.01 e in the median, and by about 0.3 e at most, in perchlorates, where our DFT code's match a calculation with all the electrons."}, "notes": ["A Bader charge is not an oxidation state: in a salt it's usually smaller, and in an alloy it also counts how the atoms share the space.", "Our own script averages the atoms' charges, and gives any maximum of the density on a bond between two like atoms of a non-metal or metalloid to those atoms.", "The remaining notes are on the crystal's structure and ground state.", "The gap in r²SCAN+rVV10 is typically 20 to 30% too narrow, by our tests."], "structure": {"cell": {"a": 7.121, "b": 7.641, "c": 8.923, "alpha": 72.8, "beta": 69.95, "gamma": 66.08}, "sites": [["Rb", "2i", 0.0867, 0.1954, 0.1373], ["Rb", "2i", 0.3467, 0.5449, 0.3117], ["Ti", "2i", 0.3701, 0.0562, 0.6809], ["Se", "2i", 0.1635, 0.3722, 0.7259], ["Se", "2i", 0.2759, 0.949, 0.491], ["Se", "2i", 0.3825, 0.8242, 0.918]], "relaxed_in": "r²SCAN+rVV10", "starting_structure": "a guess, made by putting other elements into another crystal's structure, and relaxing or resizing it with learned potentials"}, "values": {"mean_charges_e": {"Rb": 0.82, "Ti": 1.67, "Se": -1.1}, "mean_basin_volumes_Å3": {"Rb": 29.7, "Ti": 11.2, "Se": 44.6}}, "ground_state": {"method": "r²SCAN+rVV10", "program": "our DFT code", "energy_above_hull_meV_per_atom": 16, "magnetic_order": "none"}, "notes_on_the_results": {"notes": ["The remaining notes are on the crystal's structure and ground state.", "The crystal lies 16 meV per atom above another structure of this formula, one from Alexandria in space group C2/c."]}, "run_times": {"this_property": ["Our DFT code, r²SCAN+rVV10 single point with Bader charges (12 atoms, 120 k-points): 40 s on 16 vCPUs (Intel Xeon)."]}}